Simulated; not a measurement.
{"formula": "Ca2PdAu3Zn4", "space_group": "P-4m2", "property": "orbital make-up of the electronic states", "method": {"name": "r²SCAN, with Löwdin's projections of the states", "program": "our DFT code", "known_error": "In our tests on 61 crystals, our DFT code and VASP agreed within 0.05 eV on a centre and 1 point on a share nine times in ten, but another choice of orbitals often changes a share by 10 to 60% of itself, and typically moves a centre by 0.1 eV, or by 0.3 for an early metal's d and 0.7 for a metal's p."}, "notes": ["Our DFT code projects the states on free atoms' orbitals, made orthogonal by Löwdin's method, and our own script averages over energy, so counts and shares are approximate.", "A shell's centre is the mean energy of the middle 80% of its filled states, over all its element's atoms, and its marks are the means around their 10% and 90% points. Its count includes its share of the bonds, so a formally empty shell has one too.", "In our tests against measurement (in arXiv:1505.05245 and arXiv:2007.11150), r²SCAN put the d states of Zn and Cd 1.6 to 3.2 eV too high.", "Energies are from the Fermi level, and states are counted down to −12 eV, or −17 for Zn 3d. A shell may have gaps between its marks, so its centre is a mean and needn't be a level. Weight in a distant band can pull a mark far out, and the centre too.", "Densities of states are of both spins, and are converged to about 5%, except beside narrow peaks and in dips. Those at the Fermi level are averaged over about 0.1 eV, so beside a steep edge they take in its tail.", "The empty d shell of Ca is projected on for the shares, and not for the counts.", "The d shell of Ca is wide enough to take in part of the neighbours' states, so its weight at the Fermi level can be too high.", "These states are calculated without spin–orbit coupling, which would split Au 5d."], "caution": "Some of these results are doubtful; see the notes after them.", "values": {"filled_shells": {"Pd 4d": {"electrons_per_atom": 9.6, "centre_eV": -2.97, "lower_mark_eV": -5.1, "upper_mark_eV": -2.0}, "Au 5d": {"electrons_per_atom": 9.8, "centre_eV": -5.04, "lower_mark_eV": -6.6, "upper_mark_eV": -4.0}, "Zn 3d": {"electrons_per_atom": 10.0, "centre_eV": -7.53, "lower_mark_eV": -7.8, "upper_mark_eV": -6.6}}, "states_at_the_fermi_level_per_eV_per_atom": 0.39, "mean_states_per_eV_per_atom_in_ranges_from_the_fermi_level": {"−1.5 to 0 eV": 0.3, "−0.3 to 0 eV": 0.35, "0 to 0.3 eV": 0.41, "0 to 1.5 eV": 0.43}, "shares_at_the_fermi_level_percent": {"Ca 3d": 24, "Pd 4d": 6, "Au 5d": 5, "Zn 3d": 1, "the rest": 65}, "states_at_the_fermi_level_per_eV_per_atom_of_its_element": {"Ca 3d": 0.46, "Pd 4d": 0.22, "Au 5d": 0.064, "Zn 3d": 0.006}}, "structure": {"cell": {"a": 4.131, "c": 11.333}, "sites": [["Ca", "2g", 0, 0.5, 0.2487], ["Pd", "1a", 0, 0, 0], ["Au", "1b", 0.5, 0.5, 0], ["Au", "2g", 0, 0.5, 0.6434], ["Zn", "1c", 0.5, 0.5, 0.5], ["Zn", "1d", 0, 0, 0.5], ["Zn", "2g", 0, 0.5, 0.8665]], "relaxed_in": "r²SCAN", "starting_structure": "a calculated one from the Alexandria database"}, "ground_state": {"method": "r²SCAN", "program": "our DFT code", "energy_above_hull_meV_per_atom": 39, "magnetic_order": "none"}, "notes_on_the_results": {"notes": ["Within 1.5 eV of the Fermi level the density of states, per eV and atom and averaged over about 0.1 eV, is highest (0.48) at +1.05 eV. Within 1.5 eV of the Fermi level it is lowest (0.18) at −1.25 eV.", "The rest of the states lies in shells that aren't named, such as most elements' outer s, or in no orbital, as between the atoms. At the Fermi level it is so large that the named shells are a poor description. Most metals' empty p shells aren't projected on, so their neighbours' counts and shares take in part of that weight."]}, "run_times": {"this_property": ["Our DFT code, r²SCAN single point with density of states, 2 runs (10 atoms, 243 k-points, 1,536-point k-mesh for the density of states): 25 to 33 s each on 16 vCPUs (AMD EPYC).", "Of these, the runs added for the analysis of the shells (methods run: r²SCAN) used 8.8 vCPU-minutes.", "Of these, the runs added for the analysis of the Fermi level (methods run: r²SCAN) used 6.7 vCPU-minutes.", "A calculation may also rest on runs that weren't added for it."]}}